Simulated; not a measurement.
{"formula": "TiAlSb", "space_group": "I4/mmm", "property": "relaxed structure and formation energy", "method": {"name": "r²SCAN", "program": "dft", "known_error": "On compounds other than oxides and halides in our tests, it missed measured formation enthalpies by 0.06 eV per atom and volumes by 1.6% on average. Its competing phases and elements may have used any of our builds. Put on one zero, their energies agreed within 0.13 meV per atom in nine of ten, but about one magnetic run in fifty ended in another state."}, "notes": ["A learned potential took the relaxation's first steps, and DFT finished it. No distortion of lower symmetry was looked for, except any that an order of spins or orbitals brings, so the crystal may be unstable against one.", "The values with spin–orbit coupling rest on a further run, with no atom moved. All the others leave it out.", "The hull is built from a list of measured and predicted phases of these elements, in the same method. Most of those were relaxed by a learned potential and then loosely by DFT, which in a few left the potential's cell as it was.", "In our tests the cohesive energies of 22 transition metals missed by 0.4 eV per atom on average, and a compound carries its elements' errors in proportion.", "The states at the Fermi level are averaged over about 0.1 eV.", "The formation energy is relative to ω-Ti (lower in r²SCAN than its usual form), fcc Al and rhombohedral Sb.", "Our list of phases has no other structure of this formula, so none was compared."], "values": {"formation_energy_eV_per_atom": -0.378, "energy_above_hull_meV_per_atom": 98, "cohesive_energy_eV_per_atom": 3.98, "band_gap_eV": 0.0, "states_at_fermi_level_per_eV_per_atom": 0.33, "unenhanced_sommerfeld_coefficient_mJ_per_K2_per_mol_of_atoms": 0.78, "density_g_per_cm3": 5.59, "volume_Å3_per_atom": 19.48, "magnetic_order": "none", "formation_energy_with_spin_orbit_eV_per_atom": -0.376, "band_gap_with_spin_orbit_eV": 0.0, "states_at_fermi_level_with_spin_orbit_per_eV_per_atom": 0.33, "dimensions_of_bonding": 3, "is_polar": false, "nearest_neighbours_Å": {"Al–Sb": 2.73, "Ti–Al": 2.79}, "neighbours": {"Ti": "4 Al at 2.79 Å, 4 Sb at 2.90 Å and 4 Ti at 2.99 Å [cuboctahedron]", "Al": "5 Sb (1 at 2.73 and 4 at 3.00 Å) and 4 Ti at 2.79 Å", "Sb": "5 Al (1 at 2.73 and 4 at 3.00 Å) and 4 Ti at 2.90 Å"}, "shortest_distances_of_other_pairs_Å": {"Al–Al": 3.64, "Sb–Sb": 3.95}, "lowest_mixture_of_other_formulas": [{"formula": "TiSb", "space_group": "P6_3/mmc", "share_of_atoms": 0.5, "formation_energy_eV_per_atom": -0.567, "structure_is_from": "the Materials Project"}, {"formula": "TiAl3", "space_group": "I4/mmm", "share_of_atoms": 0.333, "formation_energy_eV_per_atom": -0.44}, {"formula": "AlSb", "space_group": "F-43m", "share_of_atoms": 0.167, "formation_energy_eV_per_atom": -0.27, "structure_is_from": "the Materials Project"}], "energy_above_that_mixture_meV_per_atom": 98}, "structure": {"cell": {"a": 4.23, "c": 13.066}, "sites": [["Ti", "4c", 0, 0.5, 0], ["Al", "4e", 0, 0, 0.1394], ["Sb", "4e", 0, 0, 0.3487]], "relaxed_in": "r²SCAN", "before_relaxation": {"source": "a calculated one from the Alexandria database", "space_group": "I4/mmm", "cell": {"a": 4.25, "c": 13.095}, "sites": [["Ti", "4c", 0, 0.5, 0], ["Al", "4e", 0, 0, 0.1381], ["Sb", "4e", 0, 0, 0.3483]]}}, "notes_on_the_results": {"notes": ["No lower state came from starting with parallel spins."]}, "run_times": {"relaxation_and_ground_state": ["The learned potential PET-MAD, first guess at the structure, which DFT may not use (6 atoms): 10 s on 4 vCPUs (AMD EPYC).", "r²SCAN single point, 5 runs (6 atoms): from 4 s (288 k-points, light settings) to 10 s (288 k-points, spin-polarised, light settings) on 4 vCPUs (AMD EPYC), summing to 40 s.", "r²SCAN relaxation (6 atoms, 400 k-points, 4 steps): 9 s on 4 vCPUs (AMD EPYC).", "r²SCAN single point with band energies (6 atoms, 400 k-points, bands at 172 k-points): 8 s on 4 vCPUs (AMD EPYC).", "r²SCAN single point with density of states (6 atoms, 147 k-points, 1,176-point k-mesh for the density of states): 6 s on 4 vCPUs (AMD EPYC).", "r²SCAN+SOC single point with density of states (6 atoms, 147 k-points, 1,176-point k-mesh for the density of states): 9 s on 16 vCPUs (AMD EPYC).", "Together these used 7.3 vCPU-minutes."]}}